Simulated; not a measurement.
{"step": "Co(CH3CH(CH2)NC(CH3)NCH(CH3)CH3)(iPr-amd)* → Co(iPr-amd)* + CH3CH(CH2)NC(CH3)NCH(CH3)CH3*", "abbreviations": {"iPr-amd": "N,N'-diisopropylacetamidinate, C8H17N2"}, "face": "Co(0001)", "about": "Part of a network of reactions for the thermal atomic layer deposition of Co on itself. The slab was cut from the crystal at rev-vdW-DF2's lattice (a = 2.478, c = 4.003 Å), and is 6.0 Å thick, with its lowest 50% of atoms held. It's a magnet in rev-vdW-DF2, with up to 1.7 μB on an atom, and the learned potentials that proposed its structures take no spin. In rev-vdW-DF2's tests of this slab with Cl, CO and an adatom, a finer k-mesh than the energies' moved an energy of adsorption by up to 0.02 eV (1.2%), a wider cell (where the site was the same) by 0.01 eV (0.7%), and more held layers by 0.02 eV (0.9%), where the percentages are of those energies' mean size. r²SCAN+rVV10 makes the clean slab a stronger magnet than rev-vdW-DF2 does (1.80 μB an atom against 1.67), and can stand apart on it: counted from CH₄ and H₂, it puts a C atom 0.67 eV higher, against at most 0.13 on the pure metals without spin.", "method": "Plane-wave PAW DFT in our DFT code. rev-vdW-DF2 made the structures and vibrations, from starts that learned potentials proposed, and r²SCAN+rVV10, optB88-vdW and RPBE are single points on those structures. optB88-vdW is close kin to rev-vdW-DF2, so their agreement shows little, and RPBE has no dispersion, so it binds large fragments too weakly. A star marks what is adsorbed. Each fragment is alone in its cell on a clean face, where a film that grows is crowded and rough. Energies are electronic, with no zero-point energy unless they say so. The slab is Co100, with its lowest 50 atoms held, in a cell of 1.33 nm² by 25 Å, with a dipole correction. Its k-mesh is 2×2 shifted for structures and 2×2 shifted for energies, which are extrapolated from a Gaussian smearing of 0.2 eV. Each energy had a search for lower electronic states. rev-vdW-DF2's also tested for a magnet, and the other methods have spin only where it found one. Wavenumbers are with the slab held still, so by the reduced mass the stretch of a bond to one of its atoms is too low, by up to about half where that atom is much the lighter. Reactants and products are each at their lowest found, and apart, from runs that aren't among those timed here. Atoms count as bonded within 1.22 times the sum of their covalent radii plus 0.1 Å, and hollows of different stacking aren't told apart.", "search": "The learned potential PET-MAD began 32 scans, and refined the lowest, which it also tried at 24 other places. Another learned potential climbed from 32 copies of the lowest tops. A second search began from a low pose of Co(CH3CH(CH2)NC(CH3)NCH(CH3)CH3)(iPr-amd)* that DFT had relaxed. DFT tried 7 of the lowest paths, and a lower one may exist. Moves between sites and conformers are taken to be faster than the step. One calculator jumped between all these structures, which is the likely cause of any warning on its trajectory's energy.", "known_errors": ["Against 15 barriers of small molecules on Ru, Rh, Ir and NiAl, derived from measurements (three are those of functionals that match molecular beams, one of them RPBE), the mean absolute error was 0.41 eV (46% of the mean size) in rev-vdW-DF2, 0.50 (55%) in r²SCAN+rVV10, 0.35 (39%) in optB88-vdW and 0.16 (18%) in RPBE. On average rev-vdW-DF2 put the 7 from the gas 0.56 eV (77%) too low, the 5 splittings on the surface 0.29 eV (31%) too low and the 3 recombinations 0.28 eV (22%) too high. In rev-vdW-DF2, 29 differences between them of over 0.2 eV (0.87 on average) were 58% off, and 86% had the right sign. So rev-vdW-DF2 missed our pass mark (0.2 eV and 25%, with differences under 50% off and 85% right in sign). RPBE met it. Trends between faces are barely tested. No measured case had a halogen, a precursor or a large ligand, or was on Mo or a silicide.", "In all 26 whole reactions that were checked against tabulated enthalpies (of metal halides, carbonyls and RuO₄), all four methods put the way from the gaseous precursor to the film too far uphill, by a mean 1.6 to 1.9 eV a molecule (47% to 57% of the mean size). Their spread doesn't show this error, and how it's shared among the steps is unknown.", "A random 162 steps were searched again on PET-MAD alone, about three times as hard and from another seed. In rev-vdW-DF2 its top was over 0.1 eV lower (about 14% of a typical barrier) in 24, and that much higher in 11. Only 10 of the lower ones were converged saddles that lead to the products, and those were at most 0.5 eV lower.", "As a test of the program alone, VASP made r²SCAN+rVV10 single points on the same structures for 1099 steps of smaller fragments without spin. Its barriers differed from our DFT code's by a mean 0.004 eV (0.6% of their mean size), and by at most 0.03."], "outcome": "The top is a saddle that was converged on DFT's forces, with a negative curvature along its mode. DFT relaxations from its two sides gave the structures before and after it. Those could stop at 0.05 eV/Å, so either may be a shelf and no true minimum.", "reaction_energy_eV": {"rev-vdW-DF2": 0.19, "r²SCAN+rVV10": 0.02, "optB88-vdW": 0.35, "RPBE": -0.03, "range": "0.38 eV, 258% of their mean size (0.33 eV without RPBE)", "signs": "too near zero to tell"}, "in_rev-vdW-DF2": {"apart": {"Co(CH3CH(CH2)NC(CH3)NCH(CH3)CH3)(iPr-amd)*": "Co to 4 Co; C to 2 Co; H to 1 Co; N to 1 Co (×4)", "Co(iPr-amd)*": "Co to 3 Co; N to 2 Co", "CH3CH(CH2)NC(CH3)NCH(CH3)CH3*": "C to 2 Co; N to 2 Co (×2); C to 1 Co"}, "along_the_path": {"before": {"eV_against_the_top_on_the_structures_mesh": -0.32, "parting_Co1–N17_Å": 2.06, "bonded": "Co to 4 Co; C to 2 Co; H to 1 Co; N to 1 Co (×3)"}, "top": {"eV_against_the_top_on_the_structures_mesh": 0.0, "parting_Co1–N17_Å": 2.56, "bonded": "Co to 3 Co; C to 2 Co; H to 1 Co; N to 1 Co (×2)"}, "after": {"eV_against_the_top_on_the_structures_mesh": -0.16, "parting_Co1–N17_Å": 3.36, "bonded": "Co to 3 Co; C to 2 Co; H to 1 Co; N to 1 Co (×2)"}}, "at_the_top": {"bonds_to_the_slab_Å": {"Co1–Co(s)": [2.25, 2.31, 2.51], "C2–Co(s)": [2.04, 2.21], "H3–Co(s)": [1.82], "N11–Co(s)": [1.97], "N17–Co(s)": [2.0]}, "own_bonds_Å": {"C2–H3": 1.15, "C2–C5": 1.54, "C5–C7": 1.53, "C5–N11": 1.47, "N11–C12": 1.33, "C12–C13": 1.52, "C12–N17": 1.36, "N17–C18": 1.49, "C18–C20": 1.52, "C18–C24": 1.53, "C28–C32": 1.51, "Co1–N33": 2.04, "C32–N33": 1.34, "N33–C34": 1.46, "C34–C36": 1.53, "C34–C40": 1.53, "Co1–N44": 2.03, "C32–N44": 1.34, "N44–C45": 1.46, "C45–C47": 1.54, "C45–C51": 1.53}, "bader_charge_e": -0.75, "bader_charges_e": {"Co1": 0.57, "C2": -0.31, "C5": 0.36, "C7": 0.01, "N11": -1.1, "C12": 0.97, "C13": 0.01, "N17": -1.07, "C18": 0.34, "C20": -0.02, "C24": 0.01, "C28": 0.01, "C32": 1.0, "N33": -1.12, "C34": 0.37, "C36": 0.02, "C40": 0.01, "N44": -1.13, "C45": 0.37, "C47": 0.03, "C51": 0.01}, "work_function_eV": {"clean": 5.22, "with_it": 3.59}, "d_band_centre_of_the_bonded_atoms_when_clean_eV": -1.39, "moment_of_the_cell_μB": {"clean": 165.6, "with_it": 166.86}, "largest_move_of_a_slab_atom_Å": 0.32, "structure_Å": "Co1 0.00 0.00 1.80; C2 -4.73 -1.36 1.75; H3 -4.25 -0.32 1.79; H4 -5.71 -1.17 2.23; C5 -3.86 -2.19 2.71; H6 -3.77 -1.56 3.61; C7 -4.50 -3.51 3.15; H8 -4.56 -4.21 2.29; H9 -3.90 -3.99 3.94; H10 -5.52 -3.35 3.52; N11 -2.53 -2.39 2.11; C12 -1.45 -2.43 2.88; C13 -1.54 -2.36 4.39; H14 -1.13 -3.27 4.86; H15 -2.57 -2.26 4.75; H16 -0.97 -1.50 4.75; N17 -0.22 -2.50 2.30; C18 0.87 -2.98 3.19; H19 0.75 -2.49 4.17; C20 2.26 -2.61 2.72; H21 2.56 -3.24 1.84; H22 3.01 -2.85 3.49; H23 2.34 -1.54 2.47; C24 0.77 -4.50 3.38; H25 -0.23 -4.83 3.69; H26 0.99 -5.01 2.42; H27 1.51 -4.85 4.12; C28 0.22 2.24 5.07; H29 0.42 3.27 4.73; H30 1.03 1.94 5.74; H31 -0.71 2.25 5.64; C32 0.12 1.31 3.89; N33 -1.01 1.06 3.22; C34 -2.27 1.79 3.34; H35 -2.80 1.56 2.39; C36 -3.17 1.28 4.47; H37 -3.28 0.19 4.41; H38 -2.76 1.53 5.46; H39 -4.17 1.74 4.39; C40 -2.15 3.32 3.38; H41 -3.10 3.77 3.07; H42 -1.90 3.71 4.38; H43 -1.38 3.67 2.67; N44 1.14 0.62 3.36; C45 2.56 0.81 3.67; H46 3.08 0.31 2.83; C47 3.00 0.10 4.96; H48 2.62 0.61 5.86; H49 2.63 -0.93 4.98; H50 4.10 0.09 5.02; C51 3.04 2.27 3.62; H52 2.76 2.84 4.52; H53 4.14 2.29 3.54; H54 2.63 2.78 2.74; Co(s) -1.41 -0.30 -0.02; Co(s) -0.09 1.82 0.07; Co(s) 1.24 -0.32 -0.05; Co(s) -5.08 -2.43 0.04; Co(s) -3.85 -0.32 0.02; Co(s) -2.55 -2.50 0.14; Co(s) -0.06 -2.42 0.31"}}, "doubts": ["Some of these results are doubtful; see the notes after them."], "notes_on_the_results": {"doubts": ["Co(CH3CH(CH2)NC(CH3)NCH(CH3)CH3)(iPr-amd)* changes the cell's moment by +0.5 μB in rev-vdW-DF2, but by +2.9 in r²SCAN+rVV10, so their magnetic states may differ."]}, "run_times": ["a search for a fragment's poses with the learned potential PET-MAD (154 atoms): 1,713 s on 16 vCPUs (AMD EPYC).", "a search for a step's saddles with the learned potential PET-MAD, 2 runs (154 atoms): 3,882 to 5,191 s each on 16 vCPUs (AMD EPYC, Intel Xeon).", "rev-vdW-DF2 search for a saddle and its ends in our DFT code, with the learned potential PET-MAD choosing the steps, 3 runs (154 atoms): 1,979 to 14,471 s each on 16 vCPUs (Intel Xeon).", "rev-vdW-DF2 relaxation of a slab in our DFT code (100 atoms): 225 s on 16 vCPUs (AMD EPYC).", "rev-vdW-DF2 single point on a slab in our DFT code, with a search for lower electronic states, 3 runs (100 to 154 atoms): 552 to 1,233 s each on 16 vCPUs (Intel Xeon).", "r²SCAN+rVV10 single point on a slab in our DFT code, with a search for lower electronic states, 2 runs (100 to 154 atoms): 700 to 836 s each on 16 vCPUs (AMD EPYC, Intel Xeon).", "optB88-vdW single point on a slab in our DFT code, with a search for lower electronic states, 2 runs (100 to 154 atoms): 289 to 1,029 s each on 16 vCPUs (AMD EPYC, Intel Xeon).", "RPBE single point on a slab in our DFT code, with a search for lower electronic states, 2 runs (100 to 154 atoms): 297 to 310 s each on 16 vCPUs (AMD EPYC).", "searches for saddles and their ends with a learned potential, and not DFT (154 atoms): 13 s on one shared H100.", "rev-vdW-DF2 force constants of an adsorbate by finite differences in our DFT code, 9 runs (154 atoms): 1,909 to 4,866 s each on 16 vCPUs (AMD EPYC, Intel Xeon)."]}